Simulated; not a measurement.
{"formula": "Na3Mg2RuO6", "space_group": "C2/m", "property": "effective masses", "method": {"name": "r²SCAN without spin–orbit coupling or phonons, as the bare bands' conductivity masses, averaged over each edge's carriers at 300 K", "program": "The DFT code and BoltzTraP2 26.3.1"}, "notes": ["A carrier's mass is the harmonic mean over directions.", "The distance to the next band is the least at one k-point, among the states within 0.1 eV of the edge.", "The moments are held in their order, which a real crystal may have lost at 300 K. Another order, even of nearly the same energy, can halve or double a heavy mass.", "The remaining notes are on the crystal's structure and ground state.", "A non-collinear magnetic order, of which none was calculated, may be lower.", "r²SCAN can choose the wrong magnetic order, or give one to a crystal that really has none."], "caution": "Some of these results are doubtful; see the notes after them.", "structure": {"cell": {"a": 5.264, "b": 9.114, "c": 5.605, "beta": 108.34}, "sites": [["Na", "2a", 0, 0, 0], ["Na", "4g", 0, 0.3305, 0], ["Mg", "4h", 0, 0.1665, 0.5], ["Ru", "2d", 0, 0.5, 0.5], ["O", "4i", 0.2524, 0, 0.702], ["O", "8j", 0.2256, 0.342, 0.7032]], "relaxed_in": "r²SCAN", "starting_structure": "a calculated one, made by putting other elements into a structure from the Materials Project or the Crystallography Open Database and relaxing it with the learned potential PET-OMat"}, "values": {"electron_mass_mₑ": 5.3, "electron_masses_by_direction_mₑ": {"along a": 2.0, "along b": 22, "normal to the ab plane": 41}, "electron_density_of_states_mass_mₑ": 12, "effective_density_of_conduction_states_at_300_K_per_cm3": 1e+21, "distance_to_the_next_conduction_band_of_its_spin_eV": 0.02, "hole_mass_mₑ": 3.9, "hole_masses_by_direction_mₑ": {"at 5° from a": 1.8, "at 5° from the normal to the ab plane": 7.2, "along b": 14}, "hole_density_of_states_mass_mₑ": 4.4, "effective_density_of_valence_states_at_300_K_per_cm3": 2.3e+20, "distance_to_the_next_valence_band_of_its_spin_eV": 0.13}, "ground_state": {"method": "r²SCAN", "program": "dft", "energy_above_hull_meV_per_atom": 0, "magnetic_order": "antiferromagnetic"}, "notes_on_the_results": {"notes": ["The gap of these bands, 1.56 eV, is well under HSE06's, 2.90, so their edges may be other states than the real ones, or have other shapes.", "The magnetic cell is twice as large as the crystal's primitive cell. That folds the bands, so the next band can be the same one, brought from another wavevector.", "The remaining notes are on the crystal's structure and ground state.", "Without a U, the gap in r²SCAN of a compound with moments on an open d shell can be several times too narrow.", "The ground state leaves out spin–orbit coupling, which is strong on Ru, and can change or remove the moments, and with them the order and any gap."], "on_the_method": {"known_error": "We have no test on magnets or on bands as narrow as its electrons' and holes', whose masses depend strongly on the functional, and whose real carriers often hop as small polarons."}}, "run_times": {"this_property": ["r²SCAN single point with band energies, 5 runs (24 atoms, 144 k-points, spin-polarised): from 32 s (bands at 67 k-points) to 2.3 min (bands at 320 k-points) on 16 vCPUs, summing to 6.4 min.", "BoltzTraP2, band interpolation and Boltzmann transport (24 atoms, 12 bands, 533 irreducible k-points): 7 s on 4 vCPUs (Intel Xeon).", "Together these used 1.7 vCPU-hours."]}}